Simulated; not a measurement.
{"formula": "FeCoIrGa", "space_group": "F-43m", "property": "optical response and colour of a metal", "method": {"name": "r²SCAN", "program": "dft", "known_error": "In our tests on 21 metals, its reflectance near 633 nm missed the measured one by 4 percentage points in the median, but by 19 to 28 in copper, TiN and AuAl₂, and in an earlier test by 38 in VN."}, "notes": ["The spectrum is that of independent particles, without local fields or spin–orbit coupling. The free electrons' damping isn't calculated, but taken as 0.1 eV. The transitions between bands are smeared by 0.1 eV, and their lifetimes, which would smooth peaks and dips, are left out.", "A reflectance is a flat surface's at normal incidence, and the colour is that of its mirror reflection in daylight. They and ε are means over polarisations. The film is free-standing and has that mean ε, and the sunlight is AM1.5G. The sphere is far smaller than the wavelength, and a value for a range is a mean over photon energy. The dip is the lowest clear local minimum from 390 to 750 nm, and its place is only rough.", "These are the figures of the magnetic order that is given, and can change much with that order. The plasma energy and colour can be far off if the moments are false.", "The lowest plasmon is taken as the first energy at which ε₁ rises through zero with an ε₂ under 2, or under 5 if that zero is sharp. The strongest peak of energy loss can lie far higher. Over 8 eV ε₁ often grazes zero, so the plasmon can be many eV wide, and another zero could have counted. Its energy hasn't been tested against measurement.", "The remaining notes are on the crystal's structure and ground state.", "r²SCAN can give a metal moments that are too large, or that the real one lacks, and can choose the wrong order."], "values": {"unscreened_plasma_energy_of_free_electrons_eV": 5.3, "lowest_plasmon_eV": 15.39, "interband_onset_eV": null, "reflectance_percent": {"450 nm": 53, "550 nm": 60, "633 nm": 56, "650 nm": 54}, "permittivity_at_633_nm": {"ε1": 17, "ε2": 31}, "dip_in_reflectance": {"wavelength_nm": 420, "reflectance_percent": 48}, "interband_ε2": {"0.5 eV": 15, "0.75 eV": 11, "1 eV": 9.5, "1.25 eV": 5.6, "1.5 eV": 12, "2 eV": 32, "3 eV": 16, "5 eV": 8.9}, "colour_CIELAB": {"L*": 81, "a*": -5, "b*": 5, "C*": 8}, "sunlight_absorbed_by_an_opaque_piece_percent": 45, "daylight_through_a_10_nm_film_percent": 14, "absorption_of_a_small_sphere_in_water_um2_per_um3": {"400 to 700 nm": 12, "700 to 1350 nm": 6.3}, "mean_interband_ε2_from_800_to_2500_nm": 9.6}, "structure": {"cell": {"a": 5.894}, "sites": [["Fe", "4a", 0, 0, 0], ["Co", "4c", 0.25, 0.25, 0.25], ["Ir", "4d", 0.75, 0.75, 0.75], ["Ga", "4b", 0.5, 0.5, 0.5]], "relaxed_in": "r²SCAN", "starting_structure": "a calculated one from the Open Quantum Materials Database"}, "ground_state": {"method": "r²SCAN", "program": "dft", "energy_above_hull_meV_per_atom": 0, "magnetic_order": "ferromagnetic"}, "notes_on_the_results": {"notes": ["The DFT code found the electrons' ground state again for the spectrum, with its own PAW datasets, at the structure that an earlier build had relaxed. The spectrum's ε₁ includes, at each photon energy, the part from the empty bands above those that are summed, and from the atoms' cores where their datasets allow that.", "The mean ε₁ first rises through zero at 1.17 eV, but with an ε₂ of 7.6 that is too damped to count as a plasmon. The lowest zero that is sharp, or has little loss, is the plasmon at 15.39 eV.", "Up to 8 eV, the mean ε₂ of the transitions between bands has a local peak of 33 at 2.1 eV. It is already over 1 at 0.3 eV, the lowest energy that is looked at, so no onset is given. A clear window, in which it stays under 1 just above the plasmon, is looked for only where the plasmon lies under 5 eV.", "Between 0.5 and 5 eV, a small sphere of it in water absorbs with its most prominent peak at 1.14 eV, where its cross-section for each volume is 14 μm² per μm³ and ε is −1.8 + 8.1i. By 5 eV that cross-section has risen further, to 54. The sphere's plasmon needs ε₁ near −3.5 and a small ε₂.", "ε₁ only grazes zero at the plasmon of 15.39 eV, so a small change in ε₁ would remove that crossing. At energies just above the plasmon it stays under 0.01, and it turns negative again at 15.45 eV. Its widest positive stretch after that is from 19.30 eV to the spectrum's end, at 24.00 eV."]}, "run_times": {"this_property": ["r²SCAN single point with independent-particle optics (4 atoms, 16×16×16 k-mesh, 32 empty bands, k·p interpolation between the k-points, spin-polarised): 65 s on 16 vCPUs (Intel Xeon)."]}}